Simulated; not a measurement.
{"formula": "Co6Zn5Ge", "space_group": "P2/m", "property": "electric field gradients and quadrupole couplings", "method": {"name": "r²SCAN", "program": "dft", "known_error": "In our tests on 74 crystals, none a known magnet or with a U, 83 quadrupole couplings lay typically 10% from the measured ones, but small ones can be far off, and in four salts with nearly degenerate d orbitals Fe's Mössbauer splittings were mostly 1.6 to 3 times too large."}, "notes": ["The gradients are for atoms at rest. Vzz is the tensor's principal value of largest size. A coupling is the size of eQVzz/h, for the isotope's tabulated quadrupole moment Q (Stone, IAEA, INDC(NDS)-0833, 2021). A site's number counts its element's sites in the structure's order.", "The gradients are those of the magnetic state, whose order, uneven filling of the orbitals or slight distortion can give a site a gradient or an asymmetry that the structure's symmetry forbids. Where it makes a site's atoms differ, the largest is given. An NQR line leaves out the hyperfine field of that order, which would split it.", "The remaining notes are on the crystal's structure and ground state.", "r²SCAN puts the magnetic metals Cr, Fe and Co too low in energy beside many of their compounds, so one that has been made can seem unstable, most of all where that element is among its competing phases.", "r²SCAN can give a metal moments that are too large, or that the real one lacks, and can choose the wrong order."], "caution": "Some of these results are doubtful; see the notes after them.", "structure": {"cell": {"a": 4.343, "b": 5.348, "c": 6.357, "beta": 95.45}, "sites": [["Co", "2i", 0, 0.2542, 0], ["Co", "4o", 0.3377, 0.2507, 0.6714], ["Zn", "1d", 0.5, 0, 0], ["Zn", "2m", 0.1635, 0, 0.3361], ["Zn", "2n", 0.1666, 0.5, 0.3429], ["Ge", "1e", 0.5, 0.5, 0]], "relaxed_in": "r²SCAN", "starting_structure": "a calculated one from the Alexandria database"}, "values": {"sites": {"Co1": {"Vzz_1e21_V_per_m2": -2.07, "asymmetry": 0.11, "Vzz_axis": "at 42° to its shortest bond (to Ge)", "isotope": "59Co", "quadrupole_coupling_size_MHz": 21.0, "highest_NQR_line_MHz": 4.5}, "Co2": {"Vzz_1e21_V_per_m2": 2.1, "asymmetry": 0.93, "Vzz_axis": "at 44° to its shortest bond (to Ge)", "isotope": "59Co", "quadrupole_coupling_size_MHz": 21.3, "highest_NQR_line_MHz": 4.14}, "Zn1": {"Vzz_1e21_V_per_m2": -2.99, "asymmetry": 0.63, "isotope": "67Zn", "quadrupole_coupling_size_MHz": 8.82, "highest_NQR_line_MHz": 2.48}, "Zn2": {"Vzz_1e21_V_per_m2": -1.82, "asymmetry": 0.08, "isotope": "67Zn", "quadrupole_coupling_size_MHz": 5.36, "highest_NQR_line_MHz": 1.6}, "Zn3": {"Vzz_1e21_V_per_m2": -1.76, "asymmetry": 0.49, "isotope": "67Zn", "quadrupole_coupling_size_MHz": 5.19, "highest_NQR_line_MHz": 1.49}, "Ge": {"Vzz_1e21_V_per_m2": -2.77, "asymmetry": 0.02, "isotope": "73Ge", "quadrupole_coupling_size_MHz": 13.1, "highest_NQR_line_MHz": 2.19}}}, "ground_state": {"method": "r²SCAN", "program": "dft", "energy_above_hull_meV_per_atom": 85, "magnetic_order": "ferromagnetic", "kind_of_order_is_decided_in_this_method": false}, "notes_on_the_results": {"notes": ["By Löwdin's projections, Co1's d orbitals hold 7.92 electrons, and dxy + dx²−y² − (dxz + dyz)/2 − dz² is −0.16, with z along the axis of Vzz; Co2's d orbitals hold 7.93 electrons, and dxy + dx²−y² − (dxz + dyz)/2 − dz² is +0.12, with z along the axis of Vzz. These counts move charge from anions to cations, so they compare only between sites with like neighbours, and to about 0.03 electron. A positive imbalance makes Vzz more positive, but uneven p orbitals, which aren't counted, often outweigh it.", "At Zn1, Zn2, Zn3 and Ge, a coarser mesh of k-points may change the gradient by up to a quarter, or by 0.04 × 10²¹ V/m² where it is small.", "Where the asymmetry is near 1, Vzz's sign and axis say little.", "The remaining notes are on the crystal's structure and ground state.", "The crystal's relaxation began in space group Cmmm with 12 atoms in the primitive cell, and didn't keep that symmetry.", "The magnetic order is undecided, since an order that lay near or below parallel spins in rougher runs has no final run on this structure."]}, "run_times": {"this_property": ["r²SCAN single point with electric field gradients, with its SCF unconverged, 2 runs (24 atoms, 640 k-points, spin-polarised): 18 to 32 min each on 16 vCPUs (AMD EPYC).", "r²SCAN single point with electric field gradients (24 atoms, 640 k-points, spin-polarised): 17 min on 32 vCPUs (Intel Xeon).", "r²SCAN single point with electric field gradients (24 atoms, 336 k-points, spin-polarised): 3.3 min on 16 vCPUs (AMD EPYC).", "r²SCAN single point, with its SCF unconverged (24 atoms, 288 k-points, spin-polarised): 8.7 min on 16 vCPUs (AMD EPYC).", "r²SCAN single point (24 atoms, 288 k-points, spin-polarised): 12 min on 32 vCPUs (Intel Xeon).", "Together these used 31 vCPU-hours."]}}